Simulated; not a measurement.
{"formula": "Ti2Ta2Ir", "space_group": "I4/mmm", "property": "relaxed structure and formation energy", "method": {"name": "r²SCAN", "program": "dft", "known_error": "On alloys and other crystals with few anions or none in our tests, it missed measured formation enthalpies by 0.05 eV per atom and volumes by 1.5% on average. Its competing phases and elements may have used any of our builds. Put on one zero, their energies agreed within 0.13 meV per atom in nine of ten, but about one magnetic run in fifty ended in another state."}, "notes": ["A learned potential took the relaxation's first steps, and DFT finished it. No distortion of lower symmetry was looked for, except any that an order of spins or orbitals brings, so the crystal may be unstable against one.", "The values with spin–orbit coupling rest on a further run, with no atom moved. All the others leave it out.", "The hull is built from a list of measured and predicted phases of these elements, in the same method. Most of those were relaxed by a learned potential and then loosely by DFT, which in a few left the potential's cell as it was.", "In our tests the cohesive energies of 22 transition metals missed by 0.4 eV per atom on average, and a compound carries its elements' errors in proportion.", "The states at the Fermi level are averaged over about 0.1 eV.", "The formation energy is relative to ω-Ti (lower in r²SCAN than its usual form), bcc Ta and fcc Ir.", "Our list of phases has no other structure of this formula, so none was compared."], "structure": {"cell": {"a": 3.149, "c": 16.509}, "sites": [["Ti", "4e", 0, 0, 0.4059], ["Ta", "4e", 0, 0, 0.1979], ["Ir", "2a", 0, 0, 0]], "relaxed_in": "r²SCAN", "before_relaxation": {"source": "a calculated one from the Alexandria database", "space_group": "I4/mmm", "cell": {"a": 3.173, "c": 16.445}, "sites": [["Ti", "4e", 0, 0, 0.4055], ["Ta", "4e", 0, 0, 0.1985], ["Ir", "2a", 0, 0, 0]]}}, "values": {"formation_energy_eV_per_atom": -0.417, "energy_above_hull_meV_per_atom": 66, "cohesive_energy_eV_per_atom": 6.9, "band_gap_eV": 0.0, "states_at_fermi_level_per_eV_per_atom": 0.91, "unenhanced_sommerfeld_coefficient_mJ_per_K2_per_mol_of_atoms": 2.14, "density_g_per_cm3": 13.18, "volume_Å3_per_atom": 16.37, "magnetic_order": "none", "formation_energy_with_spin_orbit_eV_per_atom": -0.42, "band_gap_with_spin_orbit_eV": 0.0, "states_at_fermi_level_with_spin_orbit_per_eV_per_atom": 0.92, "dimensions_of_bonding": 3, "is_polar": false, "nearest_neighbours_Å": {"Ti–Ir": 2.72, "Ti–Ta": 2.81}, "neighbours": {"Ti": "4 Ir at 2.72 Å, 5 Ta (4 at 2.81 and 1 at 3.43 Å) and 5 Ti (1 at 3.11 and 4 at 3.15 Å)", "Ta": "5 Ti (4 at 2.81 and 1 at 3.43 Å), 8 Ta (4 at 2.81 and 4 at 3.15 Å) and 1 Ir at 3.27 Å", "Ir": "8 Ti at 2.72 Å, 4 Ir at 3.15 Å and 2 Ta at 3.27 Å"}, "lowest_mixture_of_other_formulas": [{"formula": "Ti5TaIr2", "space_group": "P-4m2", "share_of_atoms": 0.4, "formation_energy_eV_per_atom": -0.609, "structure_is_from": "OQMD"}, {"formula": "Ti3Ta3Ir2", "space_group": "R32", "share_of_atoms": 0.4, "formation_energy_eV_per_atom": -0.595, "structure_is_from": "OQMD"}, {"formula": "Ta", "space_group": "P-42_1m", "share_of_atoms": 0.2, "formation_energy_eV_per_atom": -0.01, "lies_below_the_elements_reference": true, "structure_is_from": "the Materials Project"}], "energy_above_that_mixture_meV_per_atom": 66}, "notes_on_the_results": {"notes": ["No lower state came from starting with parallel or opposed spins."]}, "run_times": {"relaxation_and_ground_state": ["The learned potential PET-MAD, first guess at the structure, which DFT may not use (5 atoms): 17 s on 4 vCPUs (AMD EPYC).", "r²SCAN single point, 17 runs: from 7 s (5 atoms, 512 k-points, spin-polarised, light settings) to 30 s (10 atoms, 256 k-points, spin-polarised, light settings) on 4 vCPUs, summing to 3.9 min.", "r²SCAN single point (10 atoms, 288 k-points, spin-polarised, light settings): 11 s on 16 vCPUs (AMD EPYC).", "r²SCAN relaxation (5 atoms, 576 k-points, 5 steps): 20 s on 4 vCPUs (Intel Xeon).", "r²SCAN single point with band energies (5 atoms, 675 k-points, bands at 255 k-points): 12 s on 4 vCPUs (AMD EPYC).", "r²SCAN single point with density of states (5 atoms, 243 k-points, 1,944-point k-mesh for the density of states): 8 s on 4 vCPUs (AMD EPYC).", "r²SCAN+SOC single point with density of states (5 atoms, 243 k-points, 1,944-point k-mesh for the density of states): 10 s on 16 vCPUs (AMD EPYC).", "Together these used 25 vCPU-minutes."]}}